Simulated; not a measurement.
{"formula": "Pd4ZnAl3", "space_group": "R-3m", "property": "optical response and colour of a metal", "method": {"name": "r²SCAN", "program": "dft", "known_error": "In our tests on 21 metals, its reflectance near 633 nm missed the measured one by 4 percentage points in the median, but by 19 to 28 in copper, TiN and AuAl₂, and in an earlier test by 38 in VN."}, "notes": ["The spectrum is that of independent particles, without local fields or spin–orbit coupling. The free electrons' damping isn't calculated, but taken as 0.1 eV. The transitions between bands are smeared by 0.1 eV, and their lifetimes, which would smooth peaks and dips, are left out.", "A reflectance is a flat surface's at normal incidence, and the colour is that of its mirror reflection in daylight. They and ε are means over polarisations. The film is free-standing and has that mean ε, and the sunlight is AM1.5G. The sphere is far smaller than the wavelength, and a value for a range is a mean over photon energy. The dip is the lowest clear local minimum from 390 to 750 nm, and its place is only rough.", "The lowest plasmon is taken as the first energy at which ε₁ rises through zero with an ε₂ under 2, or under 5 if that zero is sharp. The strongest peak of energy loss can lie far higher. Over 8 eV ε₁ often grazes zero, so the plasmon can be many eV wide, and another zero could have counted. Its energy hasn't been tested against measurement."], "structure": {"cell": {"a": 4.308, "c": 21.115}, "sites": [["Pd", "6c", 0, 0, 0.1266], ["Pd", "6c", 0, 0, 0.3766], ["Zn", "3a", 0, 0, 0], ["Al", "3b", 0, 0, 0.5], ["Al", "6c", 0, 0, 0.251]], "relaxed_in": "r²SCAN", "starting_structure": "a calculated one from the Alexandria database"}, "values": {"unscreened_plasma_energy_of_free_electrons_eV": 7.78, "least_unscreened_plasma_energy_over_polarisations_eV": 7.29, "polarisation_of_plasmon_and_onset": "none, as they are those of the mean ε", "lowest_plasmon_eV": 17.41, "interband_onset_eV": null, "reflectance_percent": {"450 nm": 20, "550 nm": 63, "633 nm": 87, "650 nm": 89}, "permittivity_at_633_nm": {"ε1": -8.9, "ε2": 2.1}, "dip_in_reflectance": {"wavelength_nm": 440, "reflectance_percent": 18}, "interband_ε2": {"0.5 eV": 22, "0.75 eV": 5.1, "1 eV": 2.3, "1.25 eV": 1.3, "1.5 eV": 0.89, "2 eV": 1.5, "3 eV": 4.2, "5 eV": 5.3}, "plasmonic_quality_−ε1/ε2_at_633_nm": 4.2, "colour_CIELAB": {"L*": 84, "a*": 5, "b*": 48, "C*": 48}, "sunlight_absorbed_by_an_opaque_piece_percent": 23, "daylight_through_a_10_nm_film_percent": 68, "width_of_hyperbolic_range_eV": 0.0, "absorption_of_a_small_sphere_in_water_um2_per_um3": {"400 to 700 nm": 39, "700 to 1350 nm": 0.94}, "mean_interband_ε2_from_800_to_2500_nm": 4.2}, "ground_state": {"method": "r²SCAN", "program": "dft", "energy_above_hull_meV_per_atom": 21, "magnetic_order": "none"}, "notes_on_the_results": {"notes": ["The free electrons' plasma energy is 7.78 eV (8.0 across c and 7.3 along c). The mean ε₁ first rises through zero at 2.67 eV, but with an ε₂ of 3.1 that is too damped to count as a plasmon. With such a loss a zero counts only if its width is under a fifth of its energy, and this one's width is 0.61 eV. The lowest zero that is sharp, or has little loss, is the plasmon at 17.41 eV.", "Up to 8 eV, the mean ε₂ of the transitions between bands has local peaks of 9.4 at 3.8 eV and 6.6 at 5.5 eV. It is already over 1 at 0.3 eV, the lowest energy that is looked at, so no onset is given. But it falls under 1 higher up. Counting only energies below 5 eV, it stays there longest from 1.42 eV, and that stretch ends at 1.87 eV. A clear window, in which it stays under 1 just above the plasmon, is looked for only where the plasmon lies under 5 eV.", "Between 0.5 and 5 eV, a small sphere of it in water absorbs with its most prominent peak at 2.31 eV, where its cross-section for each volume is 82 μm² per μm³ and ε is −3.7 + 3.0i for the polarisation that absorbs most. The sphere's plasmon needs ε₁ near −3.5 and a small ε₂."]}, "run_times": {"this_property": ["r²SCAN single point with independent-particle optics (8 atoms, 500 k-points, 104 bands, k·p interpolation between the k-points): 65 s on 4 vCPUs (AMD EPYC)."]}}